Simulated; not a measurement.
{"material": "amorphous Al₁O₀.₆N₀.₆ on Si", "family": "amorphous insulators on silicon, germanium and other cubic channels", "design": {"channel": "Si", "host": "Al", "guest": null, "share": 0.1, "nitrogen": 0.5}, "what": "one periodic stack of amorphous Al₁O₀.₆N₀.₆ and Si(001), with two interfaces", "formula": "Al71N49O49Si88", "method": "A stack is periodic, with two abrupt interfaces on Si(001), and has no native oxide, interlayer, hydrogen or fixed charge. The insulator has just enough extra anions to take the electrons of the faces' cut bonds. The insulator was melted and quenched between the faces by the learned potential PET-MAD, with every mass set to 25 u, under restraints that keep the channel whole, its back bonds free of anions, the anions apart and the film unpolarised. Then r²SCAN relaxed it for up to about eight steps at one k-point, with the channel's inner planes held, and lined up the two sides by the potentials at their atoms. The insulator's edges are medians over 6 cells of the glass alone, which PET-MAD quenched and r²SCAN relaxed. They are from PBE0 with 1/ε∞ of exact exchange, in one snapshot of PET-MAD's zero-point and 300 K vibrations. The channel's edges are HSE06's at r²SCAN's lattice, with the valence edge raised as spin–orbit coupling raises r²SCAN's. The code is our DFT code, but for the channel's lattice and spin–orbit shift and the glass's ε∞, which are VASP's.", "check_against_measurements": {"summary": "This method failed its check, against internal photoemission from one group on 12 channels and photoemission from seven groups on silicon. Between channels, a change in the insulator's conduction edge over the channel's valence edge was 0.68 eV off (root mean square), where 0.5 was allowed and predicting no change gives 0.70. A change of insulator was 0.69 eV off for electrons, against 0.64, and 0.87 for holes, against 0.92. Without silica, both were about twice as far off as predicting no change. Against internal photoemission, the conduction edges of insulators other than silica lay 0.5 eV too low on silicon, on average, and 0.5 eV too high on germanium. Barriers for holes were 0.7 eV too high on average, and Al₂O₃'s and HfO₂'s on silicon 0.9 to 2.3 eV too high. Nine of the alloy channels weren't compared, SiGe among them. The channel's gap, which the barrier for electrons subtracts, is unchecked, as are the density, the permittivity and the bonds.", "properties": {}}, "caveats": ["The potential feels no long-range field, and it sets where the ions near the interface end up, and so the interface's dipole. Melting eight pairs again in r²SCAN moved their mean barriers by up to 0.7 eV, and the standard errors leave that out.", "A stack has a gap if r²SCAN gives it over 0.3 eV at its one k-point. The others are averaged in, and the mean is unsound if they are the majority.", "By our own rule, a cell is partly crystallised if its cations' strongest Bragg peak is over half a perfect crystal's. Glassy ones have 0.15 to 0.4 of it, and some lie between.", "The hybrid's gaps of these glasses can miss those of real films by about 2 eV either way. Silica's is 9.9 eV against a measured 8.9 (Afanas'ev and Stesmans, 2000)."], "why_null": "On silicon, melts by this potential put the conduction edges of Al₂O₃, AlN and ZrO₂ 0.9 to 1.7 eV below those from internal photoemission, so such melts' barriers are left null where the cations are mostly Al or mostly Zr.", "against_photoemission": "This very pair wasn't compared. In the check's Al₂O₃ on Si, the insulator's conduction edge over the channel's valence edge is 1.37 eV below the median of 4 series of measurements (whose values span 0.6 eV), and the barrier for holes is 1.87 eV above the median of 6 series of measurements (whose values span 1.0 eV). In the check's AlN on Si, the insulator's conduction edge over the channel's valence edge is 1.70 eV below one group's measured value, and the barrier for holes is 0.53 eV below what follows from that group's gap of the insulator. Nitrogen moves the valence edge, and this design may miss by another amount.", "this_stack": {"electron_barrier_ev": null, "hole_barrier_ev": null, "r2scan_gap_at_one_k_point_ev": 0.995}, "mean_of_all_stacks": {"electron_barrier_ev": null, "hole_barrier_ev": null, "percent_with_a_gap": 70.0}, "partly_crystallised": false, "strongest_bragg_peak_of_the_cations": 0.278, "mean_atom_of_the_channel_faces": {"bonds_to_insulator_anions": 2.0, "bonds_to_insulator_cations": 0.375, "bonds_along_the_face": 0.0, "share_with_under_four_bonds": 0.0}, "largest_force_left_ev_angstrom": 0.066, "quench_ps": 13.8, "structure_from_learned_potential": {"lattice_angstrom": [[10.88, 0.0, 0.0], [0.0, 10.88, 0.0], [0.0, 0.0, 32.515]], "sites_fractional": [["Si", 0.9897, 0.0345, 0.4188], ["Si", 0.225, 0.201, 0.4235], ["Si", 0.0317, 0.5306, 0.4114], ["Si", 0.2385, 0.7381, 0.4207], ["Si", 0.5421, 0.0085, 0.4285], ["Si", 0.7244, 0.2491, 0.4277], ["Si", 0.5031, 0.5285, 0.417], ["Si", 0.7393, 0.7132, 0.4191], ["Si", 0.1362, 0.3655, 0.379], ["Si", 0.379, 0.1052, 0.3828], ["Si", 0.1151, 0.8819, 0.3811], ["Si", 0.3723, 0.6369, 0.3736], ["Si", 0.6132, 0.3762, 0.3805], ["Si", 0.862, 0.1473, 0.3771], ["Si", 0.6371, 0.8715, 0.3811], ["Si", 0.8798, 0.6258, 0.372], ["Si", 0.001, 0.2562, 0.3353], ["Si", 0.2493, 0.9951, 0.3371], ["Si", 0.0027, 0.7571, 0.3342], ["Si", 0.2523, 0.4981, 0.3351], ["Si", 0.4951, 0.2432, 0.3381], ["Si", 0.751, 0.0032, 0.3366], ["Si", 0.5048, 0.7587, 0.3353], ["Si", 0.7465, 0.4942, 0.3358], ["Si", 0.125, 0.125, 0.2928], ["Si", 0.375, 0.375, 0.2928], ["Si", 0.125, 0.625, 0.2928], ["Si", 0.375, 0.875, 0.2928], ["Si", 0.625, 0.125, 0.2928], ["Si", 0.875, 0.375, 0.2928], ["Si", 0.625, 0.625, 0.2928], ["Si", 0.875, 0.875, 0.2928], ["Si", 0.0, 0.0, 0.251], ["Si", 0.25, 0.25, 0.251], ["Si", 0.0, 0.5, 0.251], ["Si", 0.25, 0.75, 0.251], ["Si", 0.5, 0.0, 0.251], ["Si", 0.75, 0.25, 0.251], ["Si", 0.5, 0.5, 0.251], ["Si", 0.75, 0.75, 0.251], ["Si", 0.125, 0.375, 0.2091], ["Si", 0.375, 0.125, 0.2091], ["Si", 0.125, 0.875, 0.2091], ["Si", 0.375, 0.625, 0.2091], ["Si", 0.625, 0.375, 0.2091], ["Si", 0.875, 0.125, 0.2091], ["Si", 0.625, 0.875, 0.2091], ["Si", 0.875, 0.625, 0.2091], ["Si", 0.0, 0.25, 0.1673], ["Si", 0.25, 0.0, 0.1673], ["Si", 0.0, 0.75, 0.1673], ["Si", 0.25, 0.5, 0.1673], ["Si", 0.5, 0.25, 0.1673], ["Si", 0.75, 0.0, 0.1673], ["Si", 0.5, 0.75, 0.1673], ["Si", 0.75, 0.5, 0.1673], ["Si", 0.125, 0.125, 0.1255], ["Si", 0.375, 0.375, 0.1255], ["Si", 0.125, 0.625, 0.1255], ["Si", 0.375, 0.875, 0.1255], ["Si", 0.625, 0.125, 0.1255], ["Si", 0.875, 0.375, 0.1255], ["Si", 0.625, 0.625, 0.1255], ["Si", 0.875, 0.875, 0.1255], ["Si", 0.0024, 0.9965, 0.0832], ["Si", 0.2499, 0.2538, 0.083], ["Si", 0.9938, 0.5046, 0.0815], ["Si", 0.2468, 0.7548, 0.0838], ["Si", 0.4974, 0.9989, 0.0828], ["Si", 0.7507, 0.2537, 0.0846], ["Si", 0.5008, 0.4994, 0.0821], ["Si", 0.7528, 0.7495, 0.0839], ["Si", 0.1247, 0.3814, 0.0406], ["Si", 0.3774, 0.1314, 0.0414], ["Si", 0.1309, 0.8789, 0.039], ["Si", 0.3654, 0.6261, 0.0423], ["Si", 0.6371, 0.3807, 0.0406], ["Si", 0.8732, 0.1247, 0.0447], ["Si", 0.6263, 0.8697, 0.0424], ["Si", 0.871, 0.6338, 0.0374], ["Si", 0.0187, 0.2294, 0.0045], ["Si", 0.2385, 0.0282, 0.9975], ["Si", 0.0227, 0.7375, 0.9961], ["Si", 0.2278, 0.5245, 0.9967], ["Si", 0.5287, 0.2349, 0.0015], ["Si", 0.7296, 0.0206, 0.0036], ["Si", 0.5145, 0.7233, 0.003], ["Si", 0.7297, 0.5281, 0.9924], ["Al", 0.4475, 0.3038, 0.5649], ["N", 0.6243, 0.1195, 0.9862], ["Al", 0.0633, 0.0777, 0.6203], ["N", 0.0697, 0.1897, 0.8335], ["Al", 0.6038, 0.9435, 0.7691], ["N", 0.5295, 0.6752, 0.5215], ["O", 0.5406, 0.2457, 0.6926], ["N", 0.1865, 0.6311, 0.8812], ["Al", 0.9073, 0.4152, 0.4914], ["Al", 0.569, 0.0602, 0.5808], ["N", 0.3599, 0.1447, 0.8313], ["O", 0.3774, 0.8261, 0.8801], ["O", 0.0046, 0.0596, 0.9091], ["O", 0.513, 0.9592, 0.4797], ["O", 0.3548, 0.8707, 0.6491], ["N", 0.6843, 0.0809, 0.7445], ["N", 0.4192, 0.6654, 0.6149], ["N", 0.0552, 0.8646, 0.5117], ["O", 0.7993, 0.9674, 0.9639], ["O", 0.6088, 0.4222, 0.8387], ["Al", 0.563, 0.6638, 0.9258], ["Al", 0.1131, 0.4976, 0.7587], ["Al", 0.2818, 0.0327, 0.5548], ["N", 0.0984, 0.0067, 0.6722], ["Al", 0.9096, 0.9332, 0.9294], ["O", 0.9642, 0.4662, 0.7353], ["N", 0.4221, 0.636, 0.7104], ["Al", 0.7942, 0.1138, 0.49], ["Al", 0.7697, 0.561, 0.6445], ["O", 0.2271, 0.0513, 0.6054], ["O", 0.2803, 0.4462, 0.7569], ["O", 0.4499, 0.0196, 0.7562], ["Al", 0.424, 0.9128, 0.9266], ["Al", 0.3404, 0.5101, 0.6172], ["O", 0.1867, 0.0517, 0.7566], ["N", 0.9732, 0.671, 0.5708], ["O", 0.9515, 0.4933, 0.4502], ["N", 0.7969, 0.2841, 0.4773], ["N", 0.4213, 0.4998, 0.4609], ["Al", 0.6725, 0.6213, 0.4877], ["Al", 0.1055, 0.1282, 0.7137], ["Al", 0.2299, 0.7934, 0.8583], ["N", 0.95, 0.1463, 0.7398], ["Al", 0.1993, 0.7758, 0.5113], ["Al", 0.555, 0.571, 0.8519], ["Al", 0.5488, 0.1268, 0.5025], ["N", 0.7835, 0.7408, 0.4691], ["N", 0.6837, 0.091, 0.5361], ["O", 0.3055, 0.972, 0.9562], ["N", 0.3202, 0.3985, 0.6607], ["N", 0.3057, 0.7691, 0.4674], ["Al", 0.6598, 0.8768, 0.8745], ["Al", 0.042, 0.6051, 0.616], ["N", 0.3263, 0.4062, 0.8431], ["Al", 0.5145, 0.6806, 0.7536], ["Al", 0.9782, 0.8345, 0.5624], ["Al", 0.4757, 0.3037, 0.8276], ["Al", 0.4114, 0.2531, 0.6583], ["N", 0.8995, 0.0005, 0.4629], ["N", 0.7074, 0.4102, 0.6424], ["Al", 0.713, 0.2351, 0.7728], ["O", 0.7098, 0.991, 0.6094], ["O", 0.1934, 0.2614, 0.9019], ["Al", 0.6539, 0.832, 0.6099], ["O", 0.8241, 0.9026, 0.8807], ["Al", 0.6877, 0.3108, 0.6843], ["Al", 0.013, 0.8605, 0.6872], ["O", 0.2418, 0.6132, 0.5247], ["Al", 0.058, 0.0341, 0.8581], ["O", 0.9712, 0.2816, 0.9562], ["N", 0.7965, 0.5062, 0.9456], ["Al", 0.9465, 0.1199, 0.7951], ["N", 0.6368, 0.7918, 0.7487], ["O", 0.1231, 0.6252, 0.9819], ["Al", 0.3041, 0.5084, 0.8925], ["N", 0.1037, 0.1153, 0.4457], ["Al", 0.072, 0.5774, 0.8388], ["N", 0.7685, 0.5069, 0.5199], ["O", 0.0273, 0.7178, 0.6585], ["O", 0.6088, 0.8012, 0.6623], ["Al", 0.8152, 0.0171, 0.5667], ["Al", 0.7209, 0.3022, 0.8597], ["O", 0.8468, 0.9109, 0.6944], ["O", 0.9658, 0.9691, 0.5947], ["Al", 0.8554, 0.3302, 0.6258], ["N", 0.9514, 0.4811, 0.645], ["N", 0.9429, 0.6692, 0.8632], ["Al", 0.1154, 0.3692, 0.643], ["O", 0.7408, 0.2393, 0.9131], ["O", 0.0924, 0.8641, 0.8755], ["N", 0.456, 0.646, 0.8086], ["O", 0.8111, 0.6495, 0.6893], ["Al", 0.9277, 0.31, 0.7179], ["N", 0.5661, 0.9249, 0.826], ["O", 0.4846, 0.2037, 0.6086], ["N", 0.9862, 0.794, 0.9491], ["O", 0.4854, 0.7846, 0.955], ["Al", 0.4525, 0.7368, 0.6669], ["N", 0.0535, 0.3644, 0.5222], ["Al", 0.9535, 0.3266, 0.8352], ["Al", 0.815, 0.5756, 0.8903], ["Al", 0.0493, 0.0365, 0.4962], ["O", 0.8216, 0.2077, 0.6716], ["Al", 0.7294, 0.7889, 0.7018], ["Al", 0.8479, 0.3548, 0.9281], ["O", 0.1724, 0.6168, 0.797], ["N", 0.5228, 0.8891, 0.5761], ["N", 0.5417, 0.3002, 0.5175], ["O", 0.3023, 0.4815, 0.9538], ["N", 0.8196, 0.2287, 0.816], ["N", 0.5541, 0.0016, 0.9055], ["Al", 0.1209, 0.9041, 0.7751], ["Al", 0.381, 0.6313, 0.4907], ["O", 0.4262, 0.0991, 0.543], ["O", 0.1464, 0.5615, 0.7072], ["N", 0.7018, 0.6603, 0.5984], ["N", 0.6651, 0.6912, 0.8812], ["Al", 0.319, 0.0367, 0.789], ["N", 0.1276, 0.132, 0.9837], ["Al", 0.981, 0.5811, 0.6928], ["N", 0.5828, 0.591, 0.9787], ["O", 0.546, 0.2593, 0.7784], ["Al", 0.378, 0.8185, 0.596], ["N", 0.3006, 0.2511, 0.4657], ["O", 0.8259, 0.8686, 0.5414], ["O", 0.927, 0.1147, 0.5319], ["Al", 0.0564, 0.7146, 0.907], ["O", 0.1319, 0.6307, 0.429], ["O", 0.466, 0.4577, 0.5831], ["Al", 0.8205, 0.6186, 0.5593], ["Al", 0.5242, 0.1508, 0.7362], ["N", 0.627, 0.6094, 0.4336], ["Al", 0.5413, 0.6071, 0.5778], ["Al", 0.7071, 0.3414, 0.5263], ["Al", 0.2665, 0.0048, 0.6572], ["N", 0.9864, 0.9547, 0.8119], ["N", 0.2704, 0.8751, 0.8085], ["Al", 0.2315, 0.2517, 0.8496], ["N", 0.6346, 0.1278, 0.4493], ["N", 0.023, 0.2425, 0.6116], ["Al", 0.4709, 0.4512, 0.9488], ["N", 0.4668, 0.5472, 0.9014], ["O", 0.0594, 0.819, 0.7364], ["Al", 0.1737, 0.4772, 0.5471], ["N", 0.1734, 0.5005, 0.603], ["N", 0.5012, 0.2913, 0.953], ["Al", 0.5189, 0.846, 0.5199], ["O", 0.0454, 0.4394, 0.8113], ["O", 0.7607, 0.3347, 0.7329], ["O", 0.1666, 0.111, 0.5281], ["Al", 0.5016, 0.0668, 0.8545], ["O", 0.3299, 0.1312, 0.6816], ["Al", 0.9716, 0.2568, 0.5579], ["Al", 0.4328, 0.8156, 0.8252], ["Al", 0.8877, 0.8504, 0.4884], ["Al", 0.3181, 0.5312, 0.802], ["Al", 0.9285, 0.8308, 0.8455], ["Al", 0.3051, 0.5104, 0.7057], ["Al", 0.0909, 0.1839, 0.9317], ["Al", 0.6046, 0.1615, 0.9304], ["O", 0.0831, 0.2854, 0.6928], ["Al", 0.8222, 0.0717, 0.7091], ["O", 0.2976, 0.3509, 0.5389], ["N", 0.8619, 0.4114, 0.874], ["O", 0.284, 0.8644, 0.5525], ["O", 0.577, 0.2098, 0.8602], ["Al", 0.4122, 0.3565, 0.4849], ["O", 0.8176, 0.3084, 0.5696], ["Al", 0.1892, 0.2607, 0.5065]]}, "structure_after_r2scan": {"lattice_angstrom": [[10.88, 0.0, 0.0], [0.0, 10.88, 0.0], [0.0, 0.0, 32.515]], "sites_fractional": [["Si", 0.9923, 0.0336, 0.4179], ["Si", 0.2287, 0.1993, 0.4226], ["Si", 0.0339, 0.5282, 0.4107], ["Si", 0.2395, 0.7375, 0.4198], ["Si", 0.5447, 0.0068, 0.4268], ["Si", 0.7271, 0.247, 0.4266], ["Si", 0.5048, 0.528, 0.4151], ["Si", 0.7408, 0.713, 0.418], ["Si", 0.1378, 0.3635, 0.3793], ["Si", 0.3805, 0.1033, 0.3822], ["Si", 0.1153, 0.8809, 0.3813], ["Si", 0.3732, 0.6375, 0.3729], ["Si", 0.614, 0.3744, 0.3802], ["Si", 0.8638, 0.1464, 0.3766], ["Si", 0.6388, 0.8698, 0.3802], ["Si", 0.8819, 0.6238, 0.372], ["Si", 0.0021, 0.2566, 0.3348], ["Si", 0.2489, 0.9942, 0.3366], ["Si", 0.003, 0.7563, 0.3339], ["Si", 0.252, 0.4978, 0.3349], ["Si", 0.496, 0.2421, 0.3374], ["Si", 0.7516, 0.0033, 0.3359], ["Si", 0.5052, 0.7585, 0.3344], ["Si", 0.7469, 0.4944, 0.3354], ["Si", 0.125, 0.125, 0.2928], ["Si", 0.375, 0.375, 0.2928], ["Si", 0.125, 0.625, 0.2928], ["Si", 0.375, 0.875, 0.2928], ["Si", 0.625, 0.125, 0.2928], ["Si", 0.875, 0.375, 0.2928], ["Si", 0.625, 0.625, 0.2928], ["Si", 0.875, 0.875, 0.2928], ["Si", 0.0, 0.0, 0.251], ["Si", 0.25, 0.25, 0.251], ["Si", 0.0, 0.5, 0.251], ["Si", 0.25, 0.75, 0.251], ["Si", 0.5, 0.0, 0.251], ["Si", 0.75, 0.25, 0.251], ["Si", 0.5, 0.5, 0.251], ["Si", 0.75, 0.75, 0.251], ["Si", 0.125, 0.375, 0.2091], ["Si", 0.375, 0.125, 0.2091], ["Si", 0.125, 0.875, 0.2091], ["Si", 0.375, 0.625, 0.2091], ["Si", 0.625, 0.375, 0.2091], ["Si", 0.875, 0.125, 0.2091], ["Si", 0.625, 0.875, 0.2091], ["Si", 0.875, 0.625, 0.2091], ["Si", 0.0, 0.25, 0.1673], ["Si", 0.25, 0.0, 0.1673], ["Si", 0.0, 0.75, 0.1673], ["Si", 0.25, 0.5, 0.1673], ["Si", 0.5, 0.25, 0.1673], ["Si", 0.75, 0.0, 0.1673], ["Si", 0.5, 0.75, 0.1673], ["Si", 0.75, 0.5, 0.1673], ["Si", 0.125, 0.125, 0.1255], ["Si", 0.375, 0.375, 0.1255], ["Si", 0.125, 0.625, 0.1255], ["Si", 0.375, 0.875, 0.1255], ["Si", 0.625, 0.125, 0.1255], ["Si", 0.875, 0.375, 0.1255], ["Si", 0.625, 0.625, 0.1255], ["Si", 0.875, 0.875, 0.1255], ["Si", 0.0027, 0.9959, 0.0829], ["Si", 0.2496, 0.2524, 0.0827], ["Si", 0.9939, 0.5035, 0.0814], ["Si", 0.2466, 0.7538, 0.0835], ["Si", 0.4975, 0.9976, 0.0825], ["Si", 0.7506, 0.2527, 0.0843], ["Si", 0.5013, 0.4989, 0.0819], ["Si", 0.753, 0.7482, 0.0835], ["Si", 0.1215, 0.3781, 0.0398], ["Si", 0.3745, 0.1278, 0.0406], ["Si", 0.1292, 0.876, 0.0379], ["Si", 0.363, 0.6232, 0.0416], ["Si", 0.6342, 0.3772, 0.0396], ["Si", 0.8713, 0.1216, 0.0441], ["Si", 0.6249, 0.8657, 0.0415], ["Si", 0.8692, 0.6299, 0.0365], ["Si", 0.0158, 0.2251, 0.0036], ["Si", 0.236, 0.0247, 0.9964], ["Si", 0.0205, 0.7336, 0.9955], ["Si", 0.224, 0.521, 0.9961], ["Si", 0.5242, 0.2306, 0.0011], ["Si", 0.7286, 0.0164, 0.0031], ["Si", 0.5122, 0.7181, 0.0021], ["Si", 0.7274, 0.5226, 0.9916], ["Al", 0.4488, 0.3001, 0.563], ["N", 0.6213, 0.1153, 0.9866], ["Al", 0.0688, 0.0752, 0.6202], ["N", 0.0616, 0.1812, 0.8314], ["Al", 0.5964, 0.9388, 0.7675], ["N", 0.5316, 0.6697, 0.5203], ["O", 0.5441, 0.25, 0.6904], ["N", 0.1838, 0.621, 0.88], ["Al", 0.9106, 0.4126, 0.4904], ["Al", 0.5714, 0.0543, 0.5787], ["N", 0.3515, 0.1356, 0.8309], ["O", 0.3729, 0.8203, 0.8794], ["O", 0.0042, 0.0527, 0.9078], ["O", 0.516, 0.9555, 0.478], ["O", 0.3569, 0.8649, 0.6483], ["N", 0.6725, 0.0743, 0.7401], ["N", 0.4212, 0.6601, 0.6136], ["N", 0.0569, 0.8608, 0.5102], ["O", 0.7951, 0.9694, 0.9616], ["O", 0.602, 0.4151, 0.8356], ["Al", 0.5586, 0.6556, 0.9248], ["Al", 0.1099, 0.4896, 0.7577], ["Al", 0.2843, 0.0305, 0.5555], ["N", 0.1043, 0.0032, 0.6722], ["Al", 0.9076, 0.9289, 0.9291], ["O", 0.9616, 0.4609, 0.7337], ["N", 0.4229, 0.6261, 0.7086], ["Al", 0.7967, 0.1107, 0.489], ["Al", 0.7728, 0.5584, 0.6429], ["O", 0.2354, 0.0556, 0.6069], ["O", 0.277, 0.4395, 0.7558], ["O", 0.4429, 0.0094, 0.7557], ["Al", 0.421, 0.9076, 0.9263], ["Al", 0.3423, 0.505, 0.616], ["O", 0.1814, 0.0431, 0.7562], ["N", 0.9765, 0.6678, 0.5696], ["O", 0.9541, 0.4952, 0.4503], ["N", 0.8002, 0.2812, 0.4763], ["N", 0.4228, 0.4974, 0.459], ["Al", 0.6734, 0.6169, 0.4859], ["Al", 0.0959, 0.1199, 0.7149], ["Al", 0.2261, 0.7838, 0.8583], ["N", 0.9418, 0.1374, 0.739], ["Al", 0.2007, 0.772, 0.5111], ["Al", 0.5498, 0.5624, 0.8511], ["Al", 0.551, 0.1221, 0.501], ["N", 0.781, 0.7417, 0.4687], ["N", 0.6859, 0.0848, 0.5347], ["O", 0.3012, 0.9698, 0.9542], ["N", 0.3175, 0.3891, 0.659], ["N", 0.3065, 0.7658, 0.4671], ["Al", 0.6562, 0.8702, 0.8738], ["Al", 0.0449, 0.6021, 0.6149], ["N", 0.3222, 0.3976, 0.8413], ["Al", 0.5118, 0.6726, 0.7527], ["Al", 0.9826, 0.8321, 0.5614], ["Al", 0.4685, 0.2948, 0.8245], ["Al", 0.4187, 0.2494, 0.6559], ["N", 0.9028, 0.9988, 0.4622], ["N", 0.7112, 0.4081, 0.6406], ["Al", 0.6983, 0.2262, 0.7703], ["O", 0.7118, 0.9855, 0.6079], ["O", 0.1831, 0.2629, 0.8998], ["Al", 0.6559, 0.8269, 0.6084], ["O", 0.8208, 0.8947, 0.8801], ["Al", 0.6896, 0.311, 0.683], ["Al", 0.0134, 0.8564, 0.6862], ["O", 0.2437, 0.6082, 0.5242], ["Al", 0.0546, 0.0265, 0.8569], ["O", 0.9641, 0.2743, 0.9549], ["N", 0.792, 0.4995, 0.944], ["Al", 0.9366, 0.1101, 0.7945], ["N", 0.6309, 0.7867, 0.7466], ["O", 0.1203, 0.6213, 0.9786], ["Al", 0.3002, 0.4954, 0.8927], ["N", 0.1072, 0.1138, 0.4447], ["Al", 0.0679, 0.5676, 0.8384], ["N", 0.7708, 0.5045, 0.5185], ["O", 0.0299, 0.7149, 0.6573], ["O", 0.6094, 0.7964, 0.6606], ["Al", 0.8181, 0.0138, 0.5658], ["Al", 0.7132, 0.2945, 0.8575], ["O", 0.8459, 0.907, 0.6923], ["O", 0.9719, 0.9665, 0.5942], ["Al", 0.8586, 0.328, 0.6248], ["N", 0.9523, 0.4791, 0.6432], ["N", 0.9402, 0.6586, 0.8632], ["Al", 0.1181, 0.3655, 0.6429], ["O", 0.732, 0.2322, 0.9106], ["O", 0.0876, 0.8542, 0.8742], ["N", 0.4514, 0.6388, 0.8073], ["O", 0.8124, 0.6472, 0.688], ["Al", 0.9234, 0.3032, 0.7184], ["N", 0.5618, 0.9176, 0.8249], ["O", 0.4872, 0.1997, 0.6064], ["N", 0.9819, 0.789, 0.9481], ["O", 0.4831, 0.7789, 0.9536], ["Al", 0.4541, 0.7301, 0.6658], ["N", 0.0566, 0.3603, 0.5213], ["Al", 0.946, 0.3174, 0.8337], ["Al", 0.8103, 0.5673, 0.8896], ["Al", 0.0522, 0.0331, 0.4951], ["O", 0.8212, 0.2051, 0.6704], ["Al", 0.728, 0.785, 0.7006], ["Al", 0.8397, 0.3465, 0.9268], ["O", 0.1661, 0.6078, 0.7957], ["N", 0.5246, 0.8828, 0.5741], ["N", 0.5451, 0.2965, 0.5159], ["O", 0.299, 0.4755, 0.9532], ["N", 0.8106, 0.2208, 0.8132], ["N", 0.551, 0.9965, 0.9042], ["Al", 0.1157, 0.8942, 0.7752], ["Al", 0.382, 0.6275, 0.4897], ["O", 0.4292, 0.0926, 0.5416], ["O", 0.1455, 0.5522, 0.7054], ["N", 0.7046, 0.6571, 0.5967], ["N", 0.659, 0.6842, 0.8794], ["Al", 0.3135, 0.0269, 0.7889], ["N", 0.1248, 0.1288, 0.9824], ["Al", 0.9807, 0.577, 0.6915], ["N", 0.5801, 0.5858, 0.9776], ["O", 0.5304, 0.2513, 0.7736], ["Al", 0.3801, 0.8135, 0.5949], ["N", 0.3049, 0.2481, 0.4651], ["O", 0.8307, 0.8655, 0.5409], ["O", 0.9289, 0.1112, 0.5314], ["Al", 0.0535, 0.7013, 0.9082], ["O", 0.1346, 0.6288, 0.4277], ["O", 0.4688, 0.4528, 0.5823], ["Al", 0.8233, 0.6181, 0.5573], ["Al", 0.5059, 0.1407, 0.7297], ["N", 0.6292, 0.6082, 0.4317], ["Al", 0.5438, 0.6019, 0.5763], ["Al", 0.7102, 0.3392, 0.5251], ["Al", 0.2748, 0.0019, 0.6585], ["N", 0.9808, 0.9454, 0.8112], ["N", 0.2652, 0.8654, 0.808], ["Al", 0.2243, 0.2455, 0.8481], ["N", 0.637, 0.1254, 0.4479], ["N", 0.0255, 0.2397, 0.6113], ["Al", 0.4689, 0.4451, 0.9495], ["N", 0.4636, 0.5369, 0.9005], ["O", 0.0546, 0.8122, 0.7355], ["Al", 0.1763, 0.4715, 0.5466], ["N", 0.1753, 0.4971, 0.6025], ["N", 0.4973, 0.284, 0.9516], ["Al", 0.5281, 0.8407, 0.5177], ["O", 0.0401, 0.4303, 0.81], ["O", 0.7574, 0.3284, 0.7324], ["O", 0.1697, 0.106, 0.5275], ["Al", 0.496, 0.0598, 0.8536], ["O", 0.3598, 0.1183, 0.6835], ["Al", 0.9752, 0.2526, 0.5571], ["Al", 0.4287, 0.8081, 0.8249], ["Al", 0.8902, 0.8477, 0.4873], ["Al", 0.3135, 0.5242, 0.8014], ["Al", 0.9289, 0.8218, 0.8468], ["Al", 0.3041, 0.5013, 0.7048], ["Al", 0.0863, 0.1801, 0.9308], ["Al", 0.6012, 0.153, 0.9314], ["O", 0.0815, 0.2773, 0.6936], ["Al", 0.8149, 0.0669, 0.7072], ["O", 0.2971, 0.3436, 0.5403], ["N", 0.8541, 0.4026, 0.8721], ["O", 0.278, 0.8616, 0.5544], ["O", 0.5735, 0.2006, 0.8543], ["Al", 0.4209, 0.3516, 0.4813], ["O", 0.8217, 0.306, 0.5685], ["Al", 0.1933, 0.2562, 0.5059]]}, "definitions": "The barrier for holes is the channel's valence edge less the insulator's, and that for electrons is the insulator's conduction edge less the channel's. By our own rule, the glass's valence edge passes over one filled level for every 20 anions, which in oxides usually puts it 0.2 to 0.7 eV under the highest, and with nitrogen can put it further. Its conduction edge passes over up to as many empty levels that are spread over fewer than ten atoms.", "run_times": ["r²SCAN and HSE06 on the channel's crystal in our DFT code (8 atoms): 26 s on 16 vCPUs (Intel Xeon).", "melt, quench and vibrations of the glass with PET-MAD, 6 runs (132 atoms): 2,852 to 2,933 s each on 4 vCPUs (AMD EPYC).", "r²SCAN relaxation of the glass in our DFT code, 6 runs (132 atoms): 133 to 817 s each on 16 vCPUs (AMD EPYC, Intel Xeon).", "levels of the glass in our DFT code, once with HSE06 and twice with dielectric-dependent PBE0, 6 runs (132 atoms): 118 to 254 s each on 16 vCPUs (AMD EPYC, Intel Xeon).", "melt and quench of the insulator on the channel with PET-MAD, 10 runs (257 atoms): 627 to 2,092 s each on 16 vCPUs (AMD EPYC, Intel Xeon).", "r²SCAN relaxation of the stack in our DFT code, 10 runs (257 atoms): 96 to 181 s each on 16 vCPUs (AMD EPYC, Intel Xeon)."]}